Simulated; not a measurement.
{"subject": "Diffusion of one W adatom on Cu(100) with Ru in a quarter of its top layer", "series": ["Adatoms on Cu(100) with Ru in a quarter of its top layer, in which the adatom changes", "W adatoms on Cu(100), with a solute in a quarter of its top layer, in which the solute changes"], "substrate": "The cell has Cu₇₆Ru₄ and one adatom, in 10.08 × 10.08 Å at 90°, and is 22.6 Å high. It was cut from the fcc crystal (a = 3.564 Å in PBEsol), with close-packed rows along x, and its lowest 32 atoms are held. The added element's arrangement is a chosen model, p(2×2), and wasn't compared with others, such as mixed, clustered or misfitted ones. The clean slab was relaxed in each semilocal method, also from one random shake, which found nothing lower by over 0.02 eV. No other reconstruction was tried, whatever the real face does.", "method": {"PBEsol": "Plane-wave PAW in the DFT code, with a cutoff of 420 eV (the middle of a smooth one), 3 × 3 k-points centred on Γ, Gaussian smearing of 0.15 eV extrapolated to zero, and a dipole correction. Spin is collinear, with a free moment. Each site and saddle is converged to 0.03 eV/Å on DFT's own forces, and each saddle's DFT curvature along its path is negative or nearly zero, unless a doubt says otherwise. Forces had an SCF tolerance of 1e-6 eV an atom, which is looser than the default. Each energy had the default, and the program's search for lower electronic states. In a magnetic slab that search keeps the order of the slab's moments.", "r²SCAN+rVV10": "Converged in the same way at its own lattice constant (-0.1%), with a cutoff of 450 eV. Its points began at PBEsol's, and it had no search of its own for other sites or paths.", "RPBE": "Converged in the same way at its own lattice constant (+3.1%), with a cutoff of 420 eV. Its points began at PBEsol's, and it had no search of its own for other sites or paths.", "search": "The learned potential PET-MAD-S v1.6.0, corrected to this case's 41 PBEsol points, proposed the structures. From 9 unlike places it found 2 sites and traced 3 paths between sites, and 5 exchanges with one surface atom, of which DFT followed the lowest if it came within about 0.6 eV of the hops. Every energy here is DFT's, but which sites a saddle joins, and the stability of each point in other directions, rest on that corrected potential.", "left_out": "The energies have no zero-point or thermal part, and no spin–orbit coupling. The cell is neutral, and the surface has no defects but those named."}, "known_errors": ["No measurement on a strained, capped, alloyed or partly covered metal was compared. Against 87 measured barriers on flat faces, mostly of metals, r²SCAN+rVV10's median error is 26% (0.08 eV), more often too high than too low, which misses our mark of 20%. Between cases that share an adatom or a substrate and differ by over 0.1 eV, it has the right order in 169 of 186 pairs, with a mean error of 47% of the mean difference. The measurements have errors too, and those of different laboratories sometimes differ severalfold. On the 67 that all three have, the median errors are 25% in r²SCAN+rVV10, 26% in PBEsol and 19% in RPBE.", "Against 26 measured adsorption energies of metal atoms, nearly all on metals, r²SCAN+rVV10's median error is 26% (0.53 eV; always guessing the measured median gives 15%), and it binds too strongly in 21. That misses our mark of 10%.", "A harder search from other starts, begun on another potential, was made for 24 random cases of this sort. It changed none of 31 barriers by over 0.03 eV, and 2 more had a value in only one of the searches. Rearranged structures are only met by chance, and it met one over 0.1 eV below the usual search's lowest in 1 of those cases. In one its lowest site was 1.6 eV (20%) higher.", "In 15 random cases on flat metals, two more layers with a finer k-mesh and more vacuum changed barriers by a mean of 0.01 eV (2% of their mean size) and at most 0.03 eV, and adsorption energies by a mean of 0.04 eV (1% or less of their mean size) and at most 0.14 eV. In 1 case the larger cell gave no barrier. In one more the two cells' lowest sites were unlike structures, 2.8 eV apart.", "In 11 random cases on flat metals, a wider cell changed barriers by a mean of 0.01 eV (3% of their mean size) and at most 0.07 eV, and adsorption energies by a mean of 0.04 eV (1% of their mean size) and at most 0.11 eV. In one more the two cells' lowest sites were unlike structures, 1.1 eV apart."], "meanings": "An adsorption energy is from the clean slab and the free atom, and is negative where the atom binds. A barrier for hopping is the highest saddle on the lowest route that was found from the adatom's lowest site to a copy of it, less that site's energy. A structure counts as rearranged, and not as a site, if an atom of the slab has left its place, or if the adatom lies over 2 Å below where it would touch the slab from above (by covalent radii). In an exchange the adatom takes a surface atom's place, and that atom becomes the adatom. Its barrier also counts from the lowest site.", "doubts": ["Some of these results are doubtful; see the notes after them."], "energies_eV": {"barrier for exchange with a surface atom": {"PBEsol": 0.347, "r²SCAN+rVV10": 0.345, "RPBE": 0.307}, "adsorption energy": {"PBEsol": -6.466, "r²SCAN+rVV10": -5.502, "RPBE": -5.132}, "energy after an exchange, from the adatom's lowest site": {"PBEsol": -1.707}, "adsorption energy in the rearranged structure": {"PBEsol": -8.281}}, "not_found": ["PBEsol has no barrier for hopping in the easiest direction, as it didn't converge on a saddle at the top of the path."], "agreement_between_methods": ["The adsorption energy spans 1.334 eV among these 3 methods, or 23% of their mean size.", "They agree on the sign of each energy that more than one of them gives."], "rates_per_second": {"about": "At 25, 100, 250 and 400 °C, for crossing one copy of that saddle from the site that its barrier counts from, by transition-state theory with no tunnelling or recrossing. The prefactors haven't been checked against measurements, and an error of 0.1 eV in a barrier changes a rate 49-fold at 25 °C and 5.6-fold at 400 °C.", "exchange with a surface atom": {"prefactor": "6.2e12, 7.8e12, 1.1e13, 1.4e13 (assumed to be kT/h, so these rates may be tenfold off or more)", "PBEsol": "8.5e6, 1.6e8, 5.0e9, 3.5e10", "r²SCAN+rVV10": "9.2e6, 1.7e8, 5.2e9, 3.7e10", "RPBE": "4.0e7, 5.6e8, 1.2e10, 7.1e10", "fastest_over_slowest": "4.7, 3.5, 2.4, 2"}}, "routes_in_PBEsol": {"barrier for exchange with a surface atom": "On the corrected potential the Cu atom that is pushed out ends 2.8 Å from where the adatom was."}, "sites_and_saddles_in_PBEsol": {"lowest site": {"place": "0.2 Å from a fourfold hollow", "nearest_neighbours_A": "1 Ru at 2.15, 2 Cu at 2.42", "height_over_the_clean_slab's_outermost_atom_A": 1.52, "most_displaced_atom_of_the_slab": "Cu, by 0.16 Å", "adatom's_Bader_charge_e": 0.44, "adatom's_Hirshfeld_moment_muB": 0.0, "change_in_the_work_function_eV": -0.57, "atoms_around_the_adatom_A": "W 0.00 0.00 0.00; Ru 1.16 -1.16 -1.40; Cu -1.52 -1.18 -1.47; Cu 1.18 1.52 -1.47; Cu -1.43 1.43 -1.48; Cu -0.13 0.13 -3.27; Cu 2.39 0.15 -3.31; Cu -0.15 -2.39 -3.31; Cu 3.65 -1.11 -1.57; Cu 1.11 -3.65 -1.57"}, "saddle of the exchange": {"energy_over_the_lowest_site_eV": 0.347, "nearest_neighbours_A": "1 Ru at 2.16, 1 Cu at 2.39, 1 Cu at 2.45", "height_over_the_clean_slab's_outermost_atom_A": 1.39, "most_displaced_atom_of_the_slab": "Cu, by 1.12 Å, with its neighbours 1 Cu at 2.40, 1 W at 2.45, 1 Cu at 2.46, 1 Cu at 2.48, 1 Ru at 2.56 Å", "adatom's_Bader_charge_e": 0.49, "adatom's_Hirshfeld_moment_muB": 0.32, "cell's_moment_muB": 0.54, "change_in_the_work_function_eV": -0.44, "adatom's_rough_share_of_the_motion_along_the_path": 0.29, "atoms_around_the_adatom_A": "W 0.00 0.00 0.00; Ru 0.84 1.53 -1.27; Cu -1.21 -1.58 -1.33; Cu 1.89 -1.09 -1.12; Cu -1.82 1.13 -1.28; Cu -0.40 0.10 -3.10; Ru 0.71 -3.34 -1.39; Cu -3.44 -1.00 -1.07; Cu 3.32 1.30 -1.43; Cu 2.09 0.20 -3.23; Cu -0.46 2.65 -3.16; Cu -0.41 -2.41 -3.37"}, "end of the exchange": {"energy_over_the_lowest_site_eV": -1.707, "nearest_neighbours_A": "1 Ru at 2.35, 1 Ru at 2.37, 1 Cu at 2.45, 1 Cu at 2.49, 1 Cu at 2.51, 1 Cu at 2.55, 1 Cu at 2.68", "height_over_the_clean_slab's_outermost_atom_A": 0.17, "most_displaced_atom_of_the_slab": "Cu, by 2.32 Å, with its neighbours 1 Cu at 2.35, 1 W at 2.45, 1 Cu at 2.48 Å", "adatom's_Bader_charge_e": 0.73, "adatom's_Hirshfeld_moment_muB": 0.0, "change_in_the_work_function_eV": -0.29, "atoms_around_the_adatom_A": "W 0.00 0.00 0.00; Ru 0.93 2.16 -0.07; Ru 0.87 -2.21 -0.01; Cu -1.16 -1.33 1.70; Cu -0.39 1.21 -2.14; Cu -0.41 -1.33 -2.09; Cu 2.54 -0.05 0.12; Cu -2.67 -0.06 0.20; Cu -1.61 2.28 -0.18; Cu -1.65 -2.57 -0.24; Cu 2.14 1.17 -2.03; Cu 2.13 -1.30 -2.01; Cu -2.89 1.14 -2.00; Cu -2.91 -1.32 -2.00; Cu 0.89 -0.07 -3.81; Cu -1.65 -0.08 -3.80; Cu -0.35 3.69 -1.89; Cu 3.48 2.28 -0.19; Cu 3.43 -2.41 -0.18"}, "rearranged structure": {"energy_over_the_lowest_site_eV": -1.815, "nearest_neighbours_A": "1 Ru at 2.35, 1 Ru at 2.38, 2 Cu at 2.51, 1 Cu at 2.57, 1 Cu at 2.66", "height_over_the_clean_slab's_outermost_atom_A": 0.22, "most_displaced_atom_of_the_slab": "Cu, by 2.32 Å, with its neighbours 1 Cu at 2.39, 2 Cu at 2.41, 1 Ru at 2.44 Å", "adatom's_Bader_charge_e": 0.7, "adatom's_Hirshfeld_moment_muB": 0.0, "change_in_the_work_function_eV": -0.15, "atoms_around_the_adatom_A": "W 0.00 0.00 0.00; Ru 0.97 2.14 -0.10; Ru 1.00 -2.16 -0.11; Cu -0.30 1.25 -2.15; Cu -0.29 -1.26 -2.15; Cu 2.57 -0.01 0.06; Cu -2.66 0.02 0.10; Cu -1.57 -2.29 -0.19; Cu -1.55 2.33 -0.21; Cu 2.23 1.23 -2.08; Cu 2.25 -1.24 -2.10; Cu -2.80 -1.24 -2.06; Cu -2.81 1.24 -2.07; Cu -0.28 -3.70 1.29; Cu 0.99 -0.01 -3.86; Cu -1.55 -0.01 -3.85"}}, "clean_surface": {"work_function_eV": {"PBEsol": 4.93, "r²SCAN+rVV10": 4.81, "RPBE": 4.58}, "top_layer's_d_band_centre_from_the_Fermi_level_eV": {"PBEsol": {"Cu": -2.27, "Ru": -0.93}}, "largest_Hirshfeld_moment_of_an_atom_muB": {"PBEsol": 0.0, "r²SCAN+rVV10": 1.46, "RPBE": 0.95}}, "free_atom": {"moment_muB": {"PBEsol": 6.0, "r²SCAN+rVV10": 6.0, "RPBE": 6.0}, "note": "Each is that method's lowest state, while the real atom has 4 unpaired electrons (by ASE's table)."}, "notes_on_the_results": {"doubts": ["PBEsol converged on a lower minimum than the one given, which the search's last paths don't include, so it may have missed a lower site.", "The search met a structure in which the atom has gone beneath the surface, or displaced or reacted with its atoms, and which is 1.81 eV lower in PBEsol. So any barriers are those of a metastable adatom, and the barrier to that structure, which wasn't calculated, may be lower.", "The clean slab is magnetic in r²SCAN+rVV10 (up to 1.46 μB on an atom) and RPBE (up to 0.95 μB on an atom), but not in PBEsol. That magnetism may be an error of the functional, which its values then carry."]}, "run_times": ["r²SCAN+rVV10 relaxation of a bulk metal in the DFT code (1 atoms): 8 s on 8 vCPUs (AMD EPYC).", "r²SCAN+rVV10 relaxation of a clean slab (80 atoms): 1,032 s on 16 vCPUs (AMD EPYC).", "PBEsol relaxation of a bulk metal in the DFT code (1 atoms): 7 s on 8 vCPUs (AMD EPYC).", "PBEsol relaxation of a clean slab, 2 runs (80 atoms): 104 to 1,097 s each on 16 vCPUs (AMD EPYC).", "search for sites and paths on the learned potential PET-MAD-S v1.6.0 (81 atoms): 630 s on 8 vCPUs (AMD EPYC).", "PBEsol single points that steer the search in the DFT code, 9 runs (81 atoms): 116 to 440 s each on 16 vCPUs (AMD EPYC, Intel Xeon).", "search for sites and paths on the learned potential PET-MAD-S v1.6.0, corrected to the DFT points so far, 7 runs (81 atoms): 675 to 1,395 s each on 8 vCPUs (AMD EPYC, Intel Xeon).", "PBEsol points that settle a minimum, and its search for lower states, in the DFT code, 3 runs (81 atoms): 627 to 1,344 s each on 16 vCPUs (AMD EPYC).", "PBEsol points that settle a saddle, and its search for lower states, in the DFT code, 4 runs (81 atoms): 468 to 2,195 s each on 16 vCPUs (AMD EPYC, Intel Xeon).", "PBEsol single point of a clean slab, with the search for lower states, in the DFT code (80 atoms): 1,073 s on 16 vCPUs (AMD EPYC).", "PBEsol states of a free atom in the DFT code (1 atoms): 13 s on 8 vCPUs (AMD EPYC).", "r²SCAN+rVV10 single point of a clean slab, with the search for lower states, in the DFT code (80 atoms): 2,014 s on 16 vCPUs (AMD EPYC).", "r²SCAN+rVV10 states of a free atom in the DFT code (1 atoms): 31 s on 8 vCPUs (AMD EPYC).", "r²SCAN+rVV10 points that settle a minimum, and its search for lower states, in the DFT code (81 atoms): 1,505 s on 16 vCPUs (AMD EPYC).", "r²SCAN+rVV10 points that settle a saddle, and its search for lower states, in the DFT code (81 atoms): 2,655 s on 16 vCPUs (Intel Xeon).", "RPBE relaxation of a bulk metal in the DFT code (1 atoms): 6 s on 8 vCPUs (AMD EPYC).", "RPBE relaxation of a clean slab, 2 runs (80 atoms): 112 to 967 s each on 16 vCPUs (AMD EPYC).", "RPBE single point of a clean slab, with the search for lower states, in the DFT code (80 atoms): 1,193 s on 16 vCPUs (AMD EPYC).", "RPBE states of a free atom in the DFT code (1 atoms): 13 s on 8 vCPUs (AMD EPYC).", "RPBE points that settle a minimum, and its search for lower states, in the DFT code (81 atoms): 1,380 s on 16 vCPUs (Intel Xeon).", "RPBE points that settle a saddle, and its search for lower states, in the DFT code (81 atoms): 2,182 s on 16 vCPUs (Intel Xeon).", "PBEsol points that settle a minimum, and its search for lower states, in the DFT code, 2 runs (81 atoms): 53 to 54 s each on one H100."]}